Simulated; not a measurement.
{"subject": "Segregation of Cl in place of Si to the coincidence interface of Si-terminated NiSi2(111) with Ti-terminated TiN(111)", "series": ["Guests in place of Si at the coincidence interface of Si-terminated NiSi2(111) with Ti-terminated TiN(111), in which the guest changes", "Cl in place of Si at the interfaces of NiSi2 (fluorite), in which the other material or the faces that meet changes"], "method": "Plane-wave PAW r²SCAN, at a cutoff of 510 eV, with no spin–orbit coupling, zero-point energy or entropy. The periodic cell has 189 sites and one guest for every 0.88 nm² of the interface, 10.1 Å from its images. Its size is fixed, and its second interface, whose atoms are held, is 16.0 Å away across the NiSi2. The learned potential PET-MAD proposed forms at the interface from 47 starts. r²SCAN relaxed 8 of those forms, mostly the likeliest to be lowest. The perfect crystal, in a cell of 96 sites, was searched likewise. Throughout, the perfect crystal included, the guest replaces one Si atom. It may prefer another sort of site, which isn't compared here. A guest beside a vacancy wasn't tried, and a large one may lie lower there. Nor was it tried on the sites of the TiN or inside that, where it may lie lower. Relaxations ran to 0.015 eV/Å, looser than the program's default, on 4 k-points with a Gaussian smearing of 0.25 eV. Each energy is a single point on 27 k-points, at a smearing of 0.15 eV, with a search for lower electronic states, extrapolated to no smearing. In those the program solves a few k-points and interpolates to the rest, which isn't its default, and the search's trials take a coarser mesh. The other cells' meshes are about as dense. The other methods are such single points on r²SCAN's lowest structures, scaled to their own volume of NiSi2: PBEsol (480 eV, lengths × 1.0007) and RPBE (480 eV, lengths × 1.0174). Neighbours are an element's atoms up to 1.25 times as far as its nearest. A segregation energy is a form's energy less that of the guest's lowest form in the perfect crystal, so a negative one means that the interface binds it. Whether the guest would dissolve or precipitate isn't tested.", "known_errors": "In our tests on 6 cases at interfaces, twice the area moved the lowest segregation energy by 0.04 eV on average (8% of the mean size, and at most 0.11 eV), and the change in the work of separation by 0.07 eV on average (8% of the mean size, and at most 0.18 eV). Harder searches on other potentials found a form over 0.05 eV lower, in the bulk or at the interface, in none of 20 random cases, and on the faces in 4 of 20. None of those tests had a compound wire or SiO2. ", "lab_check": "Too few measurements could be compared to pass or fail our segregation energies at interfaces. Against the only one, a loosely measured enthalpy at Al's interface with Al₂O₃, r²SCAN bound the guest too weakly, by 57% of the measured size.", "clean_interface": {"method": "r²SCAN", "surface_cells_of_wire_and_partner": [7, 12], "angle_between_their_shortest_lattice_vectors_deg": 10.9, "wire_strain_percent": 0, "partner_principal_strains_percent": [-2.8, -2.8], "wire_thickness_A": 16.0, "partner_thickness_A": 9.5, "wire_atoms_in_a_full_layer": 21, "wire_atoms_added_at_the_interface": 0, "wires_outer_layers": [{"atoms": 21, "spacing_from_the_partners_first_layer_A": 2.79}], "pairs_across_the_interface": {"Ni-N": {"shortest_A": 3.99}, "Ni-Ti": {"shortest_A": 2.99, "within_3.41_A": {"pairs_per_nm2": 13.7, "mean_A": 3.09}}, "Si-N": {"shortest_A": 3.36}, "Si-Ti": {"shortest_A": 2.43, "within_3.25_A": {"pairs_per_nm2": 27.3, "mean_A": 2.75}}}, "a_layer_of_the_wire": "It has 3 planes, over which its values are means. The outermost plane is 2.09 Å from the partner's first layer.", "work_of_separation_J_m2": 3.46, "work_of_adhesion_against_a_perfect_face_J_m2": 3.46, "work_of_parting_one_layer_within_the_wire_J_m2": 2.17, "found_by": "learned potentials' searches over translations and the number of the wire's formula units, with the lowest forms relaxed in r²SCAN. The orientation and termination were chosen, and the interface was kept sharp."}, "in_the_perfect_crystal": [{"form": "in place of Si", "r²SCAN": {"site_without_the_guest": {"neighbours": "4 Ni at a mean 2.33 Å and 6 Si at a mean 2.69 Å", "Voronoi_volume_A3": 14.0}, "guest_off_that_site_A": 0.71, "guest_to_neighbours_A": {"Ni": [2.32, 2.32, 2.32], "Si": [2.54, 2.54, 2.54, 3.15, 3.15, 3.16]}, "guest_Voronoi_volume_A3": 15.5, "largest_move_of_the_host_A": 0.18, "guest_Bader_charge_e": -0.62, "guest_Hirshfeld_moment_muB": 0.0}, "PBEsol": {"guest_Hirshfeld_moment_muB": 0.0}, "RPBE": {"guest_Hirshfeld_moment_muB": 0.0}}], "at_the_interface": [{"form": "in place of Si, 0.5 Å from the plane", "such_places_per_nm2": 3.41, "r²SCAN": {"site_without_the_guest": {"neighbours": "3 Ni at a mean 2.36 Å, 2 Ti at a mean 2.62 Å and 3 Si at a mean 2.56 Å", "Voronoi_volume_A3": 14.3}, "guest_off_that_site_A": 0.79, "guest_to_neighbours_A": {"Ni": [2.27, 2.72], "Ti": [2.27, 2.31, 2.49], "Si": [2.67, 2.97, 3.08, 3.29, 3.3], "N": [3.09, 3.26, 3.3]}, "guest_Voronoi_volume_A3": 14.9, "largest_move_of_the_host_A": 0.31, "guest_Bader_charge_e": -0.87, "guest_Hirshfeld_moment_muB": 0.0, "segregation_energy_eV": -1.53}, "PBEsol": {"guest_Hirshfeld_moment_muB": 0.0}, "RPBE": {"guest_Hirshfeld_moment_muB": 0.0}}, {"form": "in place of Si, 1.1 Å from the plane (the roomiest site)", "such_places_per_nm2": 1.14, "r²SCAN": {"site_without_the_guest": {"neighbours": "3 Ni at a mean 2.34 Å, 3 Ti at a mean 2.68 Å and 3 Si at a mean 2.74 Å", "Voronoi_volume_A3": 14.9}, "guest_off_that_site_A": 0.48, "guest_to_neighbours_A": {"Ti": [2.39, 2.39, 2.39], "Ni": [2.66, 2.66, 2.66], "Si": [3.11, 3.11, 3.11, 3.51, 3.51, 3.51, 3.77, 3.77, 3.78], "N": [3.26, 3.26, 3.27]}, "guest_Voronoi_volume_A3": 16.0, "largest_move_of_the_host_A": 0.1, "guest_Bader_charge_e": -0.87, "guest_Hirshfeld_moment_muB": 0.0, "segregation_energy_eV": -1.5}}, {"form": "in place of Si, 0.6 Å from the plane", "such_places_per_nm2": 3.41, "r²SCAN": {"site_without_the_guest": {"neighbours": "3 Ni at a mean 2.31 Å, 3 Ti at a mean 2.76 Å and 3 Si at a mean 2.67 Å", "Voronoi_volume_A3": 14.0}, "guest_off_that_site_A": 0.77, "guest_to_neighbours_A": {"Ni": [2.25], "Ti": [2.3, 2.32, 2.54], "Si": [2.91, 3.0, 3.2, 3.39, 3.48], "N": [3.06, 3.35, 3.39]}, "guest_Voronoi_volume_A3": 15.4, "largest_move_of_the_host_A": 0.19, "guest_Bader_charge_e": -0.85, "guest_Hirshfeld_moment_muB": 0.0, "segregation_energy_eV": -1.47}}, {"form": "off its site, 2.8 Å from the plane, with one Si site (the tightest) left empty 2.0 Å away", "such_places_per_nm2": 3.41, "r²SCAN": {"site_without_the_guest": {"neighbours": "4 Ni at a mean 2.33 Å and 6 Si at a mean 2.66 Å", "Voronoi_volume_A3": 13.6}, "guest_off_that_site_A": 2.0, "guest_to_neighbours_A": {"Si": [2.08], "Ni": [2.22]}, "guest_Voronoi_volume_A3": 17.6, "largest_move_of_the_host_A": 1.64, "guest_Bader_charge_e": -0.81, "guest_Hirshfeld_moment_muB": 0.0, "segregation_energy_eV": -0.9}}, {"form": "in place of Si, 2.7 Å from the plane", "such_places_per_nm2": 3.41, "r²SCAN": {"site_without_the_guest": {"neighbours": "4 Ni at a mean 2.33 Å and 6 Si at a mean 2.69 Å", "Voronoi_volume_A3": 13.8}, "guest_off_that_site_A": 1.32, "guest_to_neighbours_A": {"Si": [2.13], "Ni": [2.21]}, "guest_Voronoi_volume_A3": 18.4, "largest_move_of_the_host_A": 0.79, "guest_Bader_charge_e": -0.77, "guest_Hirshfeld_moment_muB": 0.0, "segregation_energy_eV": -0.78}}, {"form": "in place of Si, 1.0 Å from the plane", "such_places_per_nm2": 1.14, "r²SCAN": {"site_without_the_guest": {"neighbours": "3 Ni at a mean 2.35 Å, 3 Si at a mean 2.48 Å and 3 Ti at a mean 2.69 Å", "Voronoi_volume_A3": 13.8}, "guest_off_that_site_A": 0.75, "guest_to_neighbours_A": {"Ni": [2.23, 2.28], "Ti": [2.34, 2.85], "Si": [2.96, 3.03, 3.14, 3.39, 3.61, 3.63, 3.69]}, "guest_Voronoi_volume_A3": 17.5, "largest_move_of_the_host_A": 1.48, "guest_Bader_charge_e": -0.74, "guest_Hirshfeld_moment_muB": 0.0, "segregation_energy_eV": -0.69}}], "lowest_form": {"segregation_energy_eV": {"r²SCAN": -1.53, "PBEsol": -1.39, "RPBE": -1.33}, "agreement": "The methods agree on the sign. In r²SCAN, PBEsol and RPBE the interface binds the guest. They span 0.20 eV, or 13% of the largest."}, "cohesion": {"method": "The cell is parted between its two materials by 13 Å of vacuum, with a dipole correction, and relaxed. The change in the work of separation is the guest's energy on the faces less that in its lowest form at the interface (Rice and Wang's measure), so a positive one strengthens it and a negative one embrittles it. This is ideal brittle parting, with no plasticity, and it matters only as far as the guest gathers there. r²SCAN relaxed 3 of the potential's forms on the faces. The two materials stay joined at the cell's second interface.", "lab_check": "This sort missed its lab check, of the sign of a guest's effect on adhesion. With the guest in the lowest form that counted on either face, r²SCAN (in some cases r²SCAN+rVV10) had the right sign in 12 of 13 cases where it lowers a measured adhesion, and in 6 of 11 where it raises one (3 of 11 before we found values on oxides' faces unsound, and stopped counting them). With the guest kept on the wire's face those were 9 of 13 and 9 of 11. Most of the measurements are loose, and a bare face can be far more reactive than a real one.", "doubts": ["Some of these results are doubtful; see the notes after them."], "with_the_guest_on_the_face_of_the_wire": {"form": "in place of Si, 0.9 Å beyond the outermost plane of the face of NiSi2", "r²SCAN": {"site_without_the_guest": {"neighbours": "3 Ni at a mean 2.31 Å and 3 Si at a mean 2.61 Å"}, "guest_off_that_site_A": 1.07, "guest_to_neighbours_A": {"Ni": [2.44, 2.45], "Si": [2.93, 3.43, 3.45, 3.47, 3.47]}, "largest_move_of_the_host_A": 0.12, "guest_Bader_charge_e": -0.55, "guest_Hirshfeld_moment_muB": 0.0, "change_in_work_function_eV": 0.34, "segregation_energy_eV": -3.06}, "PBEsol": {"guest_Hirshfeld_moment_muB": 0.0}, "RPBE": {"guest_Hirshfeld_moment_muB": 0.0}, "change_in_work_of_separation_eV_per_guest": {"r²SCAN": -1.54, "PBEsol": -1.26, "RPBE": -1.52}, "at_this_coverage": {"r²SCAN": {"J_m2": -0.28, "percent_of_the_clean_work": -8.1}}, "agreement": "The methods agree on the sign. In r²SCAN, PBEsol and RPBE it lowers the work of this parting, which isn't the easiest. They span 0.28 eV, or 18% of the largest."}, "with_the_guest_on_the_face_of_the_other_material": {"form": "1.8 Å beyond the outermost plane of the face of TiN, with one Si site left empty on the other face", "r²SCAN": {"site_without_the_guest": {"neighbours": "3 Ni at a mean 2.31 Å and 3 Si at a mean 2.61 Å"}, "guest_to_neighbours_A": {"Ti": [2.49, 2.5, 2.5], "N": [3.41, 3.42, 3.42]}, "largest_move_of_the_host_A": 0.09, "guest_Bader_charge_e": -0.81, "guest_Hirshfeld_moment_muB": 0.11, "change_in_work_function_eV": -0.13, "segregation_energy_eV": -5.55}, "PBEsol": {"guest_Hirshfeld_moment_muB": 0.08}, "RPBE": {"guest_Hirshfeld_moment_muB": 0.09}, "change_in_work_of_separation_eV_per_guest": {"r²SCAN": -4.03, "PBEsol": -3.77, "RPBE": -3.93}, "at_this_coverage": {"r²SCAN": {"J_m2": -0.73, "percent_of_the_clean_work": -21.2}}, "agreement": "The methods agree on the sign. In r²SCAN, PBEsol and RPBE it lowers the work of separation of the interface. They span 0.26 eV, or 6% of the largest."}, "notes_on_the_results": {"doubts": ["In r²SCAN, PBEsol and RPBE, on the faces, the cell without the guest is magnetic, and the guest can change its moments.", "The clean NiSi2 parts more easily within itself, so this isn't where the joint would break, and its own atoms may also gain by staying on the other face."]}}, "structure": {"about": "The lowest form at the interface, relaxed in r²SCAN, in Å, from the guest outwards. The interface is normal to z.", "cell": [[9.52, 3.298, 0.0], [-7.616, 6.596, 0.0], [0.0, 0.0, 25.485]], "atoms": "Cl 0.00 0.00 0.00; Ni -0.58 -1.57 -1.53; Ti -1.04 1.15 1.66; Ti -0.06 -1.70 1.55; Ti 1.85 0.55 1.58; Si 1.28 -0.34 -2.32; Ni 1.38 2.00 -1.22; Si -0.71 2.83 -0.55; Si 1.28 -2.75 -0.58; N -1.34 -0.57 2.72; N 0.58 1.62 2.77; Si 3.15 0.70 -0.60; Si -2.56 -0.39 -2.04; N 1.54 -1.12 2.69; Ni -2.69 1.78 -1.24; Ti -2.96 -1.10 1.52; Si -2.45 -2.55 -0.57; Ni 3.03 -1.46 -1.46; Ti 0.90 3.26 1.63; Ti 2.86 -2.18 1.50; Ti 0.27 -0.02 3.96; Si -0.64 -1.47 -3.75; Si 1.17 1.86 -3.52; N -2.28 2.23 2.78; N -0.35 -3.34 2.70; Si -0.73 -3.74 -2.14; Ti -3.82 1.67 1.60; Si 1.33 4.30 -0.54; N 3.47 1.09 2.72; Ti -1.94 -3.87 1.57; Ti -1.90 3.87 1.64; Si -4.57 0.70 -0.58; Si -2.49 1.81 -3.54; Ni 1.26 -0.37 -4.58; Ti -2.59 0.55 3.96; Ti -1.63 -2.19 3.94; Si 3.22 2.89 -2.10; Ni -4.44 -1.53 -1.17; Ti -0.68 2.75 3.97; Ti 1.24 -2.76 3.92; Ti 4.74 0.02 1.45; N -4.19 0.01 2.72; Ti 2.19 2.19 3.94; N -3.21 -2.74 2.71; Ti 3.13 -0.56 3.93; Si 3.12 -1.51 -3.72; Ni -2.59 -0.43 -4.43; N -0.32 4.40 2.77; Si -0.69 0.70 -5.22; Ni -0.66 2.88 -4.50; N -1.00 1.08 5.21; Si 4.73 -2.58 -0.58; N 4.41 -1.62 2.73; Si 5.02 -0.40 -2.05; N -0.03 -1.66 5.22; N 1.88 0.53 5.21; Si -4.48 2.90 -2.16; Ni -0.70 -3.72 -4.45; Si -4.44 -1.51 -3.54; Ti -5.74 -0.61 1.46; Si 1.24 -2.62 -5.21; N -2.91 -1.10 5.23; Si 3.16 0.69 -5.24; Ni 3.19 2.85 -4.44; Ti -4.48 -1.65 3.95; N 0.94 3.30 5.21; Ti -3.55 3.31 3.96; N 2.81 -2.19 5.22; Si -2.59 -2.64 -5.20; N -5.11 2.76 2.68; Si 1.24 3.95 -5.19; Ti -1.32 -0.57 6.50; Ti 0.61 1.64 6.45; N -3.87 1.65 5.22; Ni 5.05 -0.39 -4.40; N -1.93 -3.82 5.22; Ti 1.55 -1.09 6.51; N -1.95 3.87 5.21; Ti -5.45 1.10 3.92; Ni -6.38 1.80 -1.55; Si -4.44 0.69 -5.21; Ni -4.44 2.89 -4.48; Si 1.23 -0.44 -6.83; N 4.72 0.01 5.22; Ni 6.84 -1.46 -1.13; Ti -6.68 2.15 1.46; Ti -2.27 2.20 6.45; Si -2.58 -0.47 -6.75; Ti 6.00 -1.08 3.95; Ti -0.36 -3.29 6.50; Si -0.66 2.84 -6.78; Ti 3.46 1.11 6.52; N -7.00 0.53 2.70; Si -6.38 1.78 -3.77; Ni -0.70 0.63 -7.57; N 0.26 -0.01 7.68; Si 5.08 -2.61 -5.20; Ti -4.17 0.00 6.53; Si -0.67 -3.78 -6.76; Ti -3.22 -2.73 6.53; N -5.75 -0.55 5.22; Ti -0.35 4.42 6.44; Si 6.92 -1.61 -3.51; Si 3.17 2.83 -6.76; Ti 4.39 -1.62 6.49; Ni 1.23 -2.67 -7.51; N -0.67 2.76 7.59; N -2.60 0.58 7.72; N -1.62 -2.18 7.76; Ni 3.14 0.63 -7.59; N 1.23 -2.74 7.73; N 2.18 2.18 7.72; N 3.14 -0.55 7.76; Ni -2.56 -2.68 -7.55; Si 5.05 -0.44 -6.74; Si -0.66 -1.57 -8.32; Ni 1.27 3.91 -7.55; Si -4.45 2.86 -6.77; Si 1.22 1.72 -8.34; Ti -5.12 2.75 6.50; N -6.69 2.21 5.22; Ni -4.46 0.67 -7.55; Ti -0.99 1.15 8.73; Si -2.56 1.77 -8.35; Si 3.13 -1.58 -8.32; Ti 1.85 0.50 8.87; N -3.53 3.33 7.68; Ti -0.01 -1.62 8.98; N -4.48 -1.64 7.80; Ti -8.27 1.65 3.95; Ti 0.88 3.28 8.73; Ni 5.06 -2.62 -7.56; Ti -2.89 -1.04 8.97; Si -4.46 -1.55 -8.27; N -5.44 1.11 7.76; Ti -6.99 0.56 6.49; Ti 2.82 -2.22 8.98; Ti -1.90 3.84 8.73; Ti -3.89 1.71 8.87; Ti -1.88 -3.82 8.87; N 6.02 -1.07 7.72; Si -0.69 0.61 -9.90; Ti 4.77 -0.02 8.97; Si 1.24 -2.70 -9.84; Si 3.12 0.59 -9.89; Si -2.55 -2.71 -9.87; Si -6.38 1.74 -8.32; Ti -5.80 -0.56 8.97; Si 1.24 3.89 -9.88; Ni -0.64 -1.61 -10.65; Si -4.47 0.63 -9.88; Ni 1.20 1.68 -10.69; Si 6.98 -1.58 -8.34; Si -0.67 0.41 11.00; Ni -2.57 1.74 -10.69; Ni 3.11 -1.63 -10.65; N -8.26 1.65 7.68; Si 5.06 -2.68 -9.89; Si 1.23 -2.74 11.03; Ti -6.73 2.23 8.98; Si 3.26 0.67 10.98; Ni -4.47 -1.59 -10.54; Si 1.24 -0.51 -11.49; Si -2.74 -2.69 10.98; Si -2.58 -0.50 -11.34; Ni 1.29 -0.55 11.66; Si 1.37 3.93 11.00; Ni -0.67 2.76 11.46; Si -4.44 0.40 10.98; Si -0.67 2.79 -11.60; Si 3.15 2.79 -11.34; Si -0.67 -3.80 -11.49; Ni -2.57 -0.58 11.92; Ni -0.69 -3.78 11.66; Si 4.91 -2.66 11.00; Si 5.04 -0.50 -11.33; Ni -6.39 1.73 -10.65; Si 1.22 1.65 12.41; Si -0.65 -1.64 12.50; Ni 3.17 2.78 11.92; Si -4.48 2.78 -11.49; Si -2.57 1.68 12.41; Ni -4.52 2.71 11.66; Ni 6.98 -1.63 -10.69; Ni 5.01 -0.52 11.92; Si 3.13 -1.66 12.50; Si -4.48 -1.64 12.63; Si -6.39 1.68 12.50; Si 6.96 -1.65 12.41"}, "run_times": ["relaxations with the learned potential PET-MAD, which propose the guest's sites, 3 runs (96 to 189 atoms): 62 to 337 s each on 16 vCPUs (AMD EPYC, Intel Xeon).", "r²SCAN relaxation, 16 runs (96 to 189 atoms): 94 to 2,981 s each on 8 vCPUs (AMD EPYC, Intel Xeon).", "r²SCAN single point, with a search for lower electronic states, in the DFT code, 2 runs (96 atoms): 442 to 1,001 s each on 8 vCPUs (AMD EPYC, Intel Xeon).", "PBEsol stresses of the perfect crystal, for its lattice, in the DFT code (3 atoms): 6 s on 16 vCPUs (AMD EPYC).", "PBEsol single point, with a search for lower electronic states, in the DFT code, 2 runs (96 atoms): 176 to 231 s each on 8 vCPUs (AMD EPYC).", "RPBE stresses of the perfect crystal, for its lattice, in the DFT code (3 atoms): 6 s on 16 vCPUs (AMD EPYC).", "RPBE single point, with a search for lower electronic states, in the DFT code, 2 runs (96 atoms): 277 to 848 s each on 8 vCPUs (AMD EPYC, Intel Xeon).", "r²SCAN single point, with a search for lower electronic states, in the DFT code, 5 runs (189 atoms): 1,022 to 2,891 s each on 16 vCPUs (AMD EPYC, Intel Xeon).", "r²SCAN single point, with a search for lower electronic states, in the DFT code, 2 runs (189 atoms): 62 to 68 s each on one H100.", "PBEsol single point, with a search for lower electronic states, in the DFT code (189 atoms): 764 s on 16 vCPUs (Intel Xeon).", "PBEsol single point, with a search for lower electronic states, in the DFT code, 2 runs (189 atoms): 32 to 86 s each on one H200.", "RPBE single point, with a search for lower electronic states, in the DFT code (189 atoms): 810 s on 16 vCPUs (Intel Xeon).", "RPBE single point, with a search for lower electronic states, in the DFT code, 2 runs (189 atoms): 36 to 84 s each on one H200.", "r²SCAN relaxation (189 atoms): 30 s on one H200.", "r²SCAN relaxation, 4 runs (189 atoms): 861 to 2,774 s each on 16 vCPUs (AMD EPYC, AMD EPYC 9755, Intel Xeon).", "r²SCAN single point, with a search for lower electronic states, in the DFT code (189 atoms): 219 s on one H200.", "r²SCAN single point, with a search for lower electronic states, in the DFT code, 2 runs (189 atoms): 3,078 to 3,174 s each on 32 vCPUs (AMD EPYC, Intel Xeon).", "PBEsol single point, with a search for lower electronic states, in the DFT code, 2 runs (189 atoms): 1,857 to 2,148 s each on 32 vCPUs (Intel Xeon).", "RPBE single point, with a search for lower electronic states, in the DFT code, 2 runs (189 atoms): 1,229 to 4,148 s each on 32 vCPUs (AMD EPYC, Intel Xeon)."]}